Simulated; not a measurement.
{"formula": "Ga2Sn", "space_group": "P6_3/mmc", "property": "optical response and colour of a metal", "method": {"name": "r²SCAN", "program": "dft", "known_error": "In our tests on 21 metals, its reflectance near 633 nm missed the measured one by 4 percentage points in the median, but by 19 to 28 in copper, TiN and AuAl₂, and in an earlier test by 38 in VN."}, "notes": ["The spectrum is that of independent particles, without local fields or spin–orbit coupling. The free electrons' damping isn't calculated, but taken as 0.1 eV. The transitions between bands are smeared by 0.1 eV, and their lifetimes, which would smooth peaks and dips, are left out.", "A reflectance is a flat surface's at normal incidence, and the colour is that of its mirror reflection in daylight. They and ε are means over polarisations. The film is free-standing and has that mean ε, and the sunlight is AM1.5G. The sphere is far smaller than the wavelength, and a value for a range is a mean over photon energy.", "The lowest plasmon is taken as the first energy at which ε₁ rises through zero with an ε₂ under 2, or under 5 if that zero is sharp. The strongest peak of energy loss can lie far higher. Over 8 eV ε₁ often grazes zero, so the plasmon can be many eV wide, and another zero could have counted. Its energy hasn't been tested against measurement.", "The remaining notes are on the crystal's structure and ground state.", "r²SCAN puts grey tin, the reference for Sn, about 0.1 eV per atom too far below white tin, the metal (against the real difference in Mehl et al., arXiv:2010.07168). So a metal's formation energy can be about 0.1 eV too high for each Sn atom, as our fit to measured intermetallics also finds, with a wide scatter. That changes its energy above the hull only where elemental Sn is a competing phase."], "values": {"unscreened_plasma_energy_of_free_electrons_eV": 9.78, "least_unscreened_plasma_energy_over_polarisations_eV": 9.26, "polarisation_of_plasmon_and_onset": "none, as they are those of the mean ε", "lowest_plasmon_eV": 13.46, "interband_onset_eV": null, "reflectance_percent": {"450 nm": 93, "550 nm": 93, "633 nm": 93, "650 nm": 93}, "permittivity_at_633_nm": {"ε1": -59, "ε2": 17}, "interband_ε2": {"0.5 eV": 224, "0.75 eV": 136, "1 eV": 94, "1.25 eV": 63, "1.5 eV": 40, "2 eV": 15, "3 eV": 4.1, "5 eV": 0.96}, "plasmonic_quality_−ε1/ε2_at_633_nm": 3.5, "colour_CIELAB": {"L*": 97, "a*": 0, "b*": 0, "C*": 0}, "sunlight_absorbed_by_an_opaque_piece_percent": 7, "daylight_through_a_10_nm_film_percent": 9, "width_of_hyperbolic_range_eV": 0.0, "absorption_of_a_small_sphere_in_water_um2_per_um3": {"400 to 700 nm": 1.9, "700 to 1350 nm": 0.58}, "mean_interband_ε2_from_800_to_2500_nm": 98}, "structure": {"cell": {"a": 5.612, "c": 9.276}, "sites": [["Ga", "2a", 0, 0, 0], ["Ga", "6h", 0.1709, 0.3418, 0.25], ["Sn", "4f", "1/3", "2/3", 0.5689]], "relaxed_in": "r²SCAN", "starting_structure": "a calculated one from the Open Quantum Materials Database"}, "ground_state": {"method": "r²SCAN", "program": "dft", "energy_above_hull_meV_per_atom": 212, "magnetic_order": "none"}, "notes_on_the_results": {"notes": ["The free electrons' plasma energy is 9.78 eV (10.0 across c and 9.3 along c). With the transitions between bands, the lowest plasmon lies at 13.46 eV, where the mean ε₁ rises through zero and ε₂, with the free electrons' part, is 0.07.", "The mean ε₂ of the transitions between bands is already over 1 at 0.3 eV, the lowest energy that is looked at, so no onset is given. A clear window, in which it stays under 1 just above the plasmon, is looked for only where the plasmon lies under 5 eV.", "The absorption of a small sphere of it in water has no strong, clear peak between 0.5 and 5 eV, but rises to 24 μm² per μm³ by 5 eV. The sphere's plasmon needs ε₁ near −3.5 and a small ε₂."]}, "run_times": {"this_property": ["r²SCAN single point with independent-particle optics (12 atoms, 320 k-points, 157 bands, k·p interpolation between the k-points): 3.3 min on 4 vCPUs (Intel Xeon)."]}}